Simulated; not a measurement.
{"formula": "LaCeAl2O6", "space_group": "R32", "property": "magnetic ground state among collinear orders", "method": {"name": "r²SCAN+U (U = 1 eV on Ce)", "program": "dft", "known_error": "On oxides and halides of Ce and uranium we have tested it on only two measured magnets, which are too few to give its error."}, "notes": ["The moments are spins alone, and a site's is that within a sphere whose radius is about 0.4 of its atom's shortest bond.", "In our tests on UO₂, CeO₂ and CeF₃, the gap in r²SCAN+U was about 1 to 3 eV too narrow (against the measured gaps in Chen and Kaltsoyannis, J. Phys. Chem. C 126, 11426, 2022; Lukens et al., Chemical Science, 2023; and Itoh et al., Journal of Luminescence, 2009)."], "caution": "Some of these results are doubtful; see the notes after them.", "structure": {"cell": {"a": 5.356, "c": 13.082}, "sites": [["La", "3a", 0, 0, 0], ["Ce", "3b", 0, 0, 0.5], ["Al", "6c", 0, 0, 0.2501], ["O", "9d", 0.5319, 0, 0], ["O", "9e", 0.4647, 0, 0.5]], "relaxed_in": "r²SCAN+U (U = 1 eV on Ce)", "starting_structure": "a calculated one from the Materials Project"}, "values": {"magnetic_order": "ferromagnetic", "kind_of_order_is_decided_in_this_method": false, "net_moment_μB_per_formula_unit": 1.0, "magnetisation_T": 0.11, "site_moments_μB": {"Ce": 0.95}, "list_of_orders": [{"order": "spins opposed in 2/3 of the Ce–Ce pairs at 5.35 Å", "energy_meV_per_magnetic_atom": 0.0}, {"order": "parallel spins", "energy_meV_per_magnetic_atom": 0}, {"order": "spins opposed in half of the Ce–Ce pairs at 5.35 Å", "energy_meV_per_magnetic_atom": 0.1}, {"order": "no moments", "energy_meV_per_magnetic_atom": 952}]}, "ground_state": {"method": "r²SCAN+U", "program": "dft", "energy_above_hull_meV_per_atom": 0}, "notes_on_the_results": {"notes": ["By their coarse meshes of k-points, the list's energies can be several meV off.", "The lowest orders that were compared lie within 1 meV per magnetic atom of each other, so in this method the crystal would order only below about 10 K, if at all, unless other pairs of spins couple more strongly.", "The magnetic order is undecided, since the lowest states are too close to rank with confidence. One of them has opposed spins and no net moment, and the values are for another. The pairs that O bridges at over 140° are Ce–O–Ce at 5.35 Å (173 to 180°).", "This is the lowest state found from seven collinear starts. The list's distances and energies, per Ce, are from rougher runs with fewer k-points, on the structure relaxed from parallel spins. With the full k-points, and relaxed only where that promised a gain, the best other state lies within 0.1 meV per Ce of it. In the list, the state at +952 is a metal.", "An order of the f orbitals shifts atoms by up to 0.04 Å, which is averaged out in the structure that is given. Before that averaging, Ce has 12 O at 2.48 to 2.88 Å.", "The electrons with a U may settle in several states, and this is the lowest that a search found in this cell. The orbitals with a U have less symmetry than the starting structure, and the atoms were free to follow. The moment on Ce is the spin alone, without the orbital moment, which opposes the spin and is usually larger. A run that starts from free atoms' orbitals, with high parallel spins, ends instead in a metal. That lies 53 meV per atom above the lowest state that a search of the orbitals finds, with both on a starting guess that a learned potential had relaxed and DFT hadn't."]}}